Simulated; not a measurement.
{"material": "amorphous SiO₂/largely crystalline HfO₂ with an oxide layer of 75% Ac and 25% Eu", "family": "dipole layers between amorphous silica and largely crystalline hafnia", "design": {"dopant": "Eu", "codopant": "Ac", "share": 75}, "added_cations_1e14_per_cm2": {"Ac": 5.44, "Eu": 1.81}, "method": "Learned potentials made this structure. NEP89 quenched the two films, and PET-MAD relaxed them, and then, with every mass set to 25 u, melted the middle of the stack at 5000 K, held it at 3200 K for 4.5 ps, cooled it to 1400 K in 9 ps and then to 100 K, and relaxed it. r²SCAN in VASP at 420 eV (PAW, Γ point, dipole correction) then relaxed it for up to 12 steps, towards 0.12 eV/Å. Atoms tagged 0 stayed where the potentials put them, and those tagged 2 moved as one body. A threshold shift is the vacuum step of a blank, which is the same stack with a layer of HfO₂, less this stack's. The learned potential is poor for open 4f shells, so it melted Y in place of Eu, and only the DFT relaxation tells the two apart. There Eu is trivalent, with its 4f electrons held in the core, so their levels are left out of the gap. Our DFT code has no PAW file of Eu, Gd or Yb with 4f in the core, so VASP calculated these cells. The undoped ones are our DFT code's.", "check_against_measurements": "This method missed its check: for six elements, differences between mean shifts were 0.32 V off, where 0.25 was allowed and predicting no change gives 0.44. That supports a large change's direction, and not its size. The other quantities are unchecked. No measured shift was compared for Ac. No measured shift was compared for Eu.", "limits": "There is no silicon channel, gate metal or fixed charge, and the layer was put at the interface by hand. The potentials have no explicit long-range electrostatics. PET-MAD's energies favour large dipoles more than r²SCAN's do, so it probably exaggerates differences between layers. The slab's free faces can set its gap. The melt's height is fixed by an assumed volume for each oxide, which the added thickness mostly repeats.", "note": "This is one small glass. Its step scatters from glass to glass by 0.6 to 1.2 V, depending on the layer, so only the mean of many is a prediction. A state's shares are of its weight inside VASP's PAW spheres, and another division would give other shares.", "zero_of_the_shifts": "The blank only adds HfO₂ to HfO₂, which should shift nothing, yet its vacuum step lies 0.26 ± 0.05 V from that of the stack with no layer, for an unknown cause. So the zero of these shifts is unsure by about that much, and those from the blank were mostly more negative than the measured ones.", "threshold_shift_of_all_cells_V": {"mean": -0.591, "standard_error": 0.068, "cells": 127, "mean_from_the_stack_with_no_layer": -0.326}, "r2SCAN": {"vacuum_step_hafnia_less_silica_eV": -0.914, "slab_gap_eV": 4.019, "highest_filled_state_shares": {"O": 0.94, "Si": 0.0, "Hf": 0.06, "Ac": 0.0, "Eu": 0.0}, "lowest_empty_state_shares": {"O": 0.23, "Si": 0.01, "Hf": 0.27, "Ac": 0.1, "Eu": 0.39}, "threshold_shift_V": 0.18, "largest_force_left_eV_per_angstrom": 0.073, "dopants": {"Ac": {"effective_coordination_number": 5.75, "oxygen_bond_angstrom": 2.539, "share_of_its_oxygens_on_Si": 0.29, "share_of_its_oxygens_on_Hf": 0.68}, "Eu": {"effective_coordination_number": 4.9, "oxygen_bond_angstrom": 2.31, "share_of_its_oxygens_on_Si": 0.36, "share_of_its_oxygens_on_Hf": 0.55}}, "Si_O_Si_bridges": 45, "oxygens_on_one_Si": 7, "O_O_bonds": 0}, "structure_from_the_learned_potentials": {"cell_angstrom": [10.5, 10.5, 30.0], "elements": "O O Si O O O O O O O Si O O O Si Si O O Si Si O O Si Si O O Si O Si Si O Si Si Si Si Si O Si Si O Si O Si O O O O O Si O O O O O O Si O O O O O O O Si O O Si O O O O O O Hf Hf Hf O O O Hf O O O O O Hf O O O Hf Hf Hf O O O Hf O O O O O Hf O O O O O O O Hf O O O O Hf O Hf O O Hf Hf O O O Hf O O O O O Hf O Hf Hf Hf Hf O Hf O O O Hf O Hf O Ac O O O Ac Eu O O Eu O Ac O O O Ac Ac Ac O O", "tags": "10100010110100101111011010000011100011111111101011110000100000100001011122112221211122111112122221211212212122121111121221112222222111121112222111111111111111111111", "positions_angstrom": [[8.513, 8.863, 10.123], [10.096, 2.97, 6.228], [0.7, 9.824, 11.454], [10.276, 7.886, 8.352], [8.275, 9.634, 7.708], [0.673, 5.413, 7.47], [8.481, 5.397, 10.277], [6.567, 9.819, 5.563], [1.307, 6.365, 9.923], [4.903, 0.847, 13.37], [7.968, 6.648, 6.577], [9.273, 4.726, 13.787], [10.433, 0.871, 7.773], [6.603, 4.826, 8.569], [6.192, 7.373, 13.287], [10.237, 1.318, 6.218], [3.779, 1.893, 11.193], [0.175, 0.752, 12.076], [5.903, 4.37, 12.805], [1.711, 5.1, 10.88], [8.426, 7.992, 5.722], [6.117, 4.591, 11.223], [8.643, 3.443, 13.03], [3.906, 7.888, 8.127], [1.964, 5.564, 12.401], [9.047, 0.356, 5.594], [1.273, 0.52, 8.604], [5.052, 3.951, 6.748], [8.095, 9.594, 6.095], [8.754, 8.41, 8.66], [8.133, 10.465, 12.588], [5.4, 8.179, 10.76], [3.179, 2.612, 9.881], [2.573, 0.771, 6.064], [4.541, 2.48, 7.199], [5.128, 10.182, 6.228], [1.908, 9.253, 12.356], [9.54, 0.587, 13.218], [7.999, 9.083, 11.634], [3.442, 5.822, 16.177], [6.866, 5.46, 10.04], [4.94, 7.705, 12.279], [3.997, 2.035, 12.773], [2.878, 4.177, 10.221], [6.113, 8.203, 14.668], [2.347, 10.496, 7.5], [4.513, 3.582, 13.149], [4.578, 6.407, 7.978], [9.421, 4.06, 10.223], [0.364, 4.212, 10.894], [6.294, 6.941, 10.215], [8.724, 3.152, 11.409], [7.896, 7.128, 8.146], [5.435, 1.147, 6.91], [3.135, 2.264, 6.402], [9.962, 4.317, 7.191], [6.392, 9.404, 11.127], [4.354, 2.448, 8.805], [2.32, 7.533, 7.889], [6.473, 6.124, 6.22], [8.878, 5.3, 6.467], [1.109, 0.936, 5.383], [4.215, 8.41, 9.673], [0.96, 6.769, 8.364], [9.624, 3.639, 8.637], [4.681, 8.892, 7.114], [5.628, 5.337, 7.371], [1.849, 1.871, 9.328], [3.78, 10.468, 5.304], [9.937, 8.842, 11.937], [9.174, 2.082, 13.768], [0.976, 9.996, 9.855], [5.747, 5.644, 22.685], [7.002, 2.142, 24.266], [8.391, 4.065, 19.758], [5.53, 2.247, 20.532], [8.47, 5.646, 22.872], [5.747, 2.143, 22.684], [5.71, 0.394, 24.641], [3.225, 7.776, 19.538], [5.708, 7.399, 24.641], [9.897, 0.197, 20.855], [10.392, 3.075, 16.133], [9.96, 4.056, 20.986], [0.455, 3.895, 24.633], [9.586, 7.395, 23.159], [9.947, 8.93, 18.751], [7.997, 6.777, 16.968], [6.888, 0.757, 19.952], [0.488, 8.949, 20.534], [3.705, 3.942, 18.611], [7.004, 9.141, 24.266], [4.642, 0.411, 21.117], [3.222, 2.146, 22.881], [5.75, 9.14, 22.683], [9.584, 3.895, 23.158], [0.456, 0.394, 24.634], [6.969, 3.785, 21.078], [8.472, 9.144, 22.873], [0.39, 0.876, 18.215], [2.187, 9.62, 19.772], [4.334, 7.398, 23.171], [4.86, 9.049, 18.972], [8.151, 7.393, 24.689], [2.896, 3.895, 24.693], [4.8, 7.449, 21.017], [5.708, 3.897, 24.641], [7.316, 6.022, 19.661], [8.149, 3.895, 24.685], [1.746, 9.144, 24.266], [3.208, 8.303, 17.457], [0.454, 7.395, 24.634], [1.933, 4.257, 19.659], [0.542, 5.88, 15.616], [5.632, 5.484, 20.577], [9.686, 5.386, 18.672], [8.706, 0.26, 18.972], [0.498, 5.639, 22.677], [4.331, 6.004, 18.95], [1.748, 5.642, 24.265], [7.003, 5.645, 24.266], [4.346, 3.967, 21.075], [3.67, 2.085, 19.442], [3.175, 3.037, 16.962], [9.585, 0.396, 23.16], [3.219, 9.147, 22.88], [2.895, 0.395, 24.696], [3.22, 5.646, 22.879], [0.494, 2.143, 22.679], [8.151, 0.393, 24.688], [4.336, 0.396, 23.172], [9.752, 7.254, 20.811], [1.964, 7.006, 16.6], [8.692, 7.296, 18.802], [5.933, 9.442, 20.556], [4.336, 3.897, 23.169], [7.526, 8.864, 19.4], [10.307, 1.092, 16.327], [1.878, 7.306, 21.004], [0.496, 9.14, 22.678], [8.468, 2.144, 22.872], [1.748, 2.144, 24.265], [2.894, 7.395, 24.694], [0.725, 5.732, 20.339], [1.873, 8.224, 14.989], [1.089, 2.07, 20.273], [8.389, 0.405, 16.964], [4.637, 10.201, 15.884], [7.04, 3.378, 13.408], [2.117, 3.733, 15.035], [2.854, 10.15, 14.258], [1.502, 6.762, 18.614], [9.844, 10.337, 14.606], [9.271, 4.977, 16.183], [8.88, 2.34, 19.048], [5.423, 7.364, 16.913], [6.054, 5.776, 13.629], [5.722, 3.701, 18.895], [2.595, 1.893, 13.557], [6.639, 0.139, 14.854], [0.495, 7.166, 13.34], [3.2, 0.34, 17.734], [1.707, 0.674, 15.814], [7.667, 7.768, 12.63]]}, "structure_after_r2SCAN": {"cell_angstrom": [10.5, 10.5, 30.0], "elements": "O O Si O O O O O O O Si O O O Si Si O O Si Si O O Si Si O O Si O Si Si O Si Si Si Si Si O Si Si O Si O Si O O O O O Si O O O O O O Si O O O O O O O Si O O Si O O O O O O Hf Hf Hf O O O Hf O O O O O Hf O O O Hf Hf Hf O O O Hf O O O O O Hf O O O O O O O Hf O O O O Hf O Hf O O Hf Hf O O O Hf O O O O O Hf O Hf Hf Hf Hf O Hf O O O Hf O Hf O Ac O O O Ac Eu O O Eu O Ac O O O Ac Ac Ac O O", "tags": "10100010110100101111011010000011100011111111101011110000100000100001011122112221211122111112122221211212212122121111121221112222222111121112222111111111111111111111", "positions_angstrom": [[8.444, 8.877, 10.092], [10.096, 2.97, 6.228], [0.647, 9.79, 11.41], [10.276, 7.886, 8.352], [8.275, 9.634, 7.708], [0.673, 5.413, 7.47], [8.466, 5.38, 10.291], [6.567, 9.819, 5.563], [1.274, 6.334, 9.916], [4.862, 0.839, 13.375], [7.968, 6.648, 6.577], [9.22, 4.678, 13.646], [10.433, 0.871, 7.773], [6.603, 4.826, 8.569], [6.179, 7.318, 13.247], [10.237, 1.318, 6.218], [3.782, 1.863, 11.172], [0.127, 0.723, 12.031], [5.857, 4.32, 12.78], [1.686, 5.068, 10.878], [8.426, 7.992, 5.722], [6.086, 4.553, 11.198], [8.581, 3.375, 12.951], [3.906, 7.888, 8.127], [1.922, 5.51, 12.4], [9.047, 0.356, 5.594], [1.273, 0.52, 8.604], [5.052, 3.951, 6.748], [8.095, 9.594, 6.095], [8.754, 8.41, 8.66], [8.053, 10.45, 12.537], [5.358, 8.145, 10.752], [3.178, 2.6, 9.882], [2.573, 0.771, 6.064], [4.541, 2.48, 7.199], [5.128, 10.182, 6.228], [1.851, 9.177, 12.263], [9.477, 0.533, 13.156], [7.951, 9.06, 11.611], [3.27, 5.759, 16.114], [6.848, 5.443, 10.049], [4.902, 7.643, 12.257], [3.95, 2.007, 12.761], [2.856, 4.16, 10.206], [6.127, 8.164, 14.6], [2.347, 10.496, 7.5], [4.458, 3.562, 13.124], [4.578, 6.407, 7.978], [9.396, 4.029, 10.217], [0.337, 4.172, 10.886], [6.258, 6.917, 10.189], [8.665, 3.076, 11.332], [7.896, 7.128, 8.146], [5.435, 1.147, 6.91], [3.135, 2.264, 6.402], [9.962, 4.317, 7.191], [6.338, 9.371, 11.11], [4.354, 2.448, 8.805], [2.32, 7.533, 7.889], [6.473, 6.124, 6.22], [8.878, 5.3, 6.467], [1.109, 0.936, 5.383], [4.182, 8.406, 9.665], [0.96, 6.769, 8.364], [9.624, 3.639, 8.637], [4.681, 8.892, 7.114], [5.628, 5.337, 7.371], [1.849, 1.866, 9.315], [3.78, 10.468, 5.304], [9.853, 8.848, 11.89], [9.117, 2.029, 13.703], [0.938, 9.983, 9.815], [5.615, 5.546, 22.524], [6.87, 2.044, 24.106], [8.244, 3.996, 19.634], [5.404, 2.164, 20.387], [8.338, 5.548, 22.711], [5.616, 2.044, 22.524], [5.578, 0.295, 24.481], [3.065, 7.69, 19.437], [5.576, 7.3, 24.48], [9.733, 0.092, 20.732], [10.314, 2.984, 16.056], [9.812, 3.972, 20.855], [0.323, 3.796, 24.472], [9.454, 7.296, 22.999], [9.781, 8.855, 18.628], [7.853, 6.724, 16.88], [6.74, 0.672, 19.802], [0.337, 8.852, 20.381], [3.586, 3.873, 18.483], [6.872, 9.042, 24.106], [4.527, 0.32, 20.975], [3.09, 2.047, 22.72], [5.618, 9.041, 22.522], [9.452, 3.796, 22.998], [0.324, 0.295, 24.473], [6.828, 3.694, 20.939], [8.34, 9.045, 22.712], [0.203, 0.774, 18.119], [2.044, 9.534, 19.689], [4.202, 7.299, 23.01], [4.703, 8.956, 18.869], [8.019, 7.294, 24.529], [2.764, 3.796, 24.532], [4.652, 7.361, 20.892], [5.576, 3.798, 24.481], [7.173, 5.95, 19.557], [8.017, 3.796, 24.524], [1.615, 9.045, 24.106], [3.005, 8.236, 17.402], [0.322, 7.296, 24.473], [1.789, 4.204, 19.485], [0.399, 5.819, 15.539], [5.487, 5.403, 20.427], [9.528, 5.312, 18.564], [8.572, 0.19, 18.842], [0.366, 5.54, 22.516], [4.16, 5.92, 18.85], [1.616, 5.544, 24.104], [6.871, 5.546, 24.105], [4.229, 3.886, 20.948], [3.55, 2.037, 19.344], [3.142, 2.931, 16.846], [9.453, 0.297, 23.0], [3.088, 9.048, 22.72], [2.764, 0.297, 24.535], [3.088, 5.548, 22.718], [0.363, 2.044, 22.518], [8.019, 0.295, 24.527], [4.204, 0.297, 23.011], [9.601, 7.168, 20.683], [1.804, 6.949, 16.516], [8.534, 7.22, 18.688], [5.799, 9.363, 20.409], [4.204, 3.798, 23.009], [7.359, 8.798, 19.221], [10.23, 1.017, 16.224], [1.723, 7.205, 20.885], [0.365, 9.041, 22.518], [8.336, 2.045, 22.712], [1.617, 2.046, 24.104], [2.762, 7.296, 24.533], [0.577, 5.642, 20.187], [1.742, 8.134, 14.909], [0.93, 2.003, 20.129], [8.275, 0.39, 16.85], [4.576, 9.976, 15.864], [6.987, 3.31, 13.366], [2.027, 3.722, 14.945], [2.808, 10.051, 14.182], [1.292, 6.733, 18.522], [9.743, 10.261, 14.538], [9.104, 4.876, 16.09], [8.707, 2.272, 18.928], [5.266, 7.427, 16.802], [6.041, 5.722, 13.597], [5.6, 3.633, 18.777], [2.523, 1.853, 13.482], [6.61, 0.119, 14.855], [0.331, 7.09, 13.276], [3.101, 0.26, 17.668], [1.606, 0.598, 15.732], [7.645, 7.7, 12.559]]}, "run_times": ["melt and quench of 2 cells with the learned potential PET-MAD, 64 runs (164 atoms): 3,180 to 7,196 s each on 4 vCPUs (AMD EPYC).", "r²SCAN relaxation in VASP, 128 runs (164 atoms): 1,221 to 12,076 s each on 16 vCPUs (AMD EPYC, Intel Xeon).", "HSE06 single point in VASP, 4 runs (164 atoms): 1,514 to 2,201 s each on 16 vCPUs (AMD EPYC)."]}